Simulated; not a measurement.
{"formula": "HfNiAl", "space_group": "P-62m", "property": "electric field gradients and quadrupole couplings", "method": {"name": "r²SCAN", "program": "our DFT code", "known_error": "In our tests on 74 crystals, 83 quadrupole couplings of various elements lay typically 10% from the measured ones, and within 25% four times in five, though small ones can be far off."}, "notes": ["The gradients are for atoms at rest. Vzz is the tensor's principal value of largest size. A coupling is the size of eQVzz/h, for the isotope's tabulated quadrupole moment Q (Stone, IAEA, INDC(NDS)-0833, 2021). A site's number counts its element's sites in the structure's order.", "Spin–orbit coupling is left out, which can move the gradients at and beside Hf. In our tests it moved some heavy elements' by next to nothing, and Bi's in Bi₂Se₃ by over half."], "caution": "Some of these results are doubtful; see the notes after them.", "structure": {"cell": {"a": 6.851, "c": 3.416}, "sites": [["Hf", "3f", 0.4078, 0, 0], ["Ni", "1a", 0, 0, 0], ["Ni", "2d", "1/3", "2/3", 0.5], ["Al", "3g", 0.7498, 0, 0.5]], "relaxed_in": "r²SCAN", "starting_structure": "a calculated one from the Materials Project"}, "values": {"sites": {"Hf": {"Vzz_1e21_V_per_m2": 10.4, "asymmetry": 0.46, "isotope": "177Hf", "quadrupole_coupling_size_MHz": 847, "highest_NQR_line_MHz": 178}, "Ni1": {"Vzz_1e21_V_per_m2": 2.8, "asymmetry": 0.0, "isotope": "61Ni", "quadrupole_coupling_size_MHz": 11.0, "highest_NQR_line_MHz": 5.49}, "Ni2": {"Vzz_1e21_V_per_m2": 5.23, "asymmetry": 0.0, "isotope": "61Ni", "quadrupole_coupling_size_MHz": 20.5, "highest_NQR_line_MHz": 10.2}, "Al": {"Vzz_1e21_V_per_m2": 0.89, "asymmetry": 0.27, "Vzz_axis": "along c", "isotope": "27Al", "quadrupole_coupling_size_MHz": 3.15, "highest_NQR_line_MHz": 0.931}}}, "ground_state": {"method": "r²SCAN", "program": "our DFT code", "energy_above_hull_meV_per_atom": 0, "magnetic_order": "none"}, "notes_on_the_results": {"notes": ["By Löwdin's projections, Al's p orbital along the axis of Vzz holds 0.83 electrons, and the two across it 0.89 each on average. These counts move charge from anions to cations, so they compare only between sites with like neighbours, and to about 0.03 electron. So small an imbalance says little about the gradient.", "The gradient at Ni1 and Ni2 is less sure than the known error says. In our repeats of gradients over 0.3 × 10²¹ V/m² that passed our other checks, our DFT code's and VASP's sizes differed by over a quarter at 17 of 48 sites of Ni and 12 of 44 of Ir, against 4% of all others.", "At Hf, Ni1 and Ni2, a coarser mesh of k-points may change the gradient by up to a quarter, or by 0.04 × 10²¹ V/m² where it is small."]}, "run_times": {"this_property": ["Our DFT code, r²SCAN single point with electric field gradients (9 atoms, 3,456 k-points): 40 s on 16 vCPUs (AMD EPYC).", "Our DFT code, r²SCAN single point with electric field gradients (9 atoms, 1,900 k-points): 40 s on 4 vCPUs (AMD EPYC).", "Our DFT code, r²SCAN single point (9 atoms, 960 k-points): 35 s on 4 vCPUs (AMD EPYC).", "Together these used 16 vCPU-minutes."]}}